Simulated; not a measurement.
{"formula": "CuFeRh4S8", "space_group": "F-43m", "property": "altermagnetism and spin splitting", "method": {"name": "r²SCAN", "program": "dft", "known_error": "Its classing of a given order agreed with a second analysis for all 137 antiferromagnets in our tests, so it is as sure as the calculated order and structure."}, "notes": ["In the calculated order, spins are opposed in half of the Fe–Fe pairs at 6.97 Å and in all at 9.85 Å. The real crystal's pattern can be another.", "The remaining notes are on the crystal's structure and ground state.", "r²SCAN's large moments can open a gap in a chalcogenide or pnictide of Fe, Co or Ni that is really a metal, as FeSe is, though a real gap may also be over twice as wide.", "r²SCAN can choose the wrong magnetic order, or give one to a crystal that really has none."], "structure": {"cell": {"a": 9.854}, "sites": [["Cu", "4a", 0, 0, 0], ["Fe", "4c", 0.25, 0.25, 0.25], ["Rh", "16e", 0.6265, 0.6265, 0.6265], ["S", "16e", 0.3837, 0.3837, 0.3837], ["S", "16e", 0.8648, 0.8648, 0.8648]], "relaxed_in": "r²SCAN", "starting_structure": "a calculated one from the Materials Project"}, "values": {"is_altermagnet": false, "largest_spin_moment_within_a_sphere_μB": 3.37}, "ground_state": {"method": "r²SCAN", "program": "dft", "energy_above_hull_meV_per_atom": 0, "magnetic_order": "antiferromagnetic"}, "notes_on_the_results": {"notes": ["It isn't an altermagnet, since a translation takes one spin's atoms to the other's, which makes the two spins' bands the same at every k-point. None of the orders that were searched is one."]}}